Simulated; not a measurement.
{"formula": "IrTe2Br", "space_group": "R3m", "property": "effective masses", "method": {"name": "r²SCAN+rVV10 without spin–orbit coupling or phonons, as the bare bands' conductivity masses, averaged over each edge's carriers at 300 K", "program": "The DFT code and BoltzTraP2 26.3.1", "known_error": "In our tests against HSE06 with spin–orbit coupling, r²SCAN's mean masses were 8% off for the electrons of 12 semiconductors and 13% off for the holes of nine, which were mostly too light."}, "notes": ["A carrier's mass is the harmonic mean over directions.", "The distance to the next band is the least at one k-point, among the states within 0.1 eV of the edge.", "Spin–orbit coupling on its heavy atoms can change the masses markedly.", "Spin–orbit coupling splits a degenerate valence top, and can make the holes' density-of-states mass lighter.", "Coordinates of k are in the reciprocal axes of the conventional cell.", "The remaining notes are on the crystal's structure and ground state.", "With spin–orbit coupling a gap in r²SCAN+rVV10 is usually too narrow, so it needn't be nearer the real one than the gap without."], "caution": "The crystal's structure or ground state is in some doubt; see the notes after the results.", "values": {"electron_mass_mₑ": 0.65, "electron_masses_by_direction_mₑ": {"in the ab plane": 1.2, "along c": 0.34}, "electron_density_of_states_mass_mₑ": 2.2, "effective_density_of_conduction_states_at_300_K_per_cm3": 8e+19, "conduction_bottom_at": "zone-boundary point k = (0.5, 0, 0.5)", "distance_to_the_next_conduction_band_eV": 2.06, "hole_mass_mₑ": 1.5, "hole_masses_by_direction_mₑ": {"in the ab plane": 1.4, "along c": 1.8}, "hole_density_of_states_mass_mₑ": 2.9, "effective_density_of_valence_states_at_300_K_per_cm3": 1.2e+20, "valence_top_at": "Γ", "distance_to_the_next_valence_band_eV": 0.0}, "structure": {"cell": {"a": 4.047, "c": 25.464}, "sites": [["Ir", "3a", 0, 0, 0], ["Te", "3a", 0, 0, 0.3767], ["Te", "3a", 0, 0, 0.611], ["Br", "3a", 0, 0, 0.4771]], "relaxed_in": "r²SCAN+rVV10", "starting_structure": "a calculated one from the Alexandria database"}, "ground_state": {"method": "r²SCAN+rVV10", "program": "dft", "energy_above_hull_meV_per_atom": 81, "magnetic_order": "none"}, "notes_on_the_results": {"notes": ["Two bands meet at the valence top, to within 5 meV.", "The remaining notes are on the crystal's structure and ground state.", "In r²SCAN+rVV10, a gap as narrow as this crystal's is often half the real one, or less."]}, "run_times": {"this_property": ["r²SCAN+rVV10 single point with band energies, 4 runs (4 atoms, 242 k-points): from 13 s (bands at 50 k-points) to 43 s (bands at 286 k-points) on 4 vCPUs (Intel Xeon), summing to 1.9 min.", "r²SCAN+rVV10 single point with band energies, 2 runs (4 atoms, 242 k-points, bands at 320 k-points): 13 to 21 s each on 16 vCPUs (Intel Xeon).", "BoltzTraP2, band interpolation and Boltzmann transport (4 atoms, 3 bands, 810 irreducible k-points): 33 s on 4 vCPUs (AMD EPYC).", "Together these used 19 vCPU-minutes."]}}